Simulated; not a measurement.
{"material": "amorphous SiO₂/largely crystalline HfO₂ with an oxide layer of 75% Ba and 25% Yb", "family": "dipole layers between amorphous silica and largely crystalline hafnia", "design": {"dopant": "Yb", "codopant": "Ba", "share": 75}, "added_cations_1e14_per_cm2": {"Ba": 5.44, "Yb": 1.81}, "method": "Learned potentials made this structure. NEP89 quenched the two films, and PET-MAD relaxed them, and then, with every mass set to 25 u, melted the middle of the stack at 5000 K, held it at 3200 K for 4.5 ps, cooled it to 1400 K in 9 ps and then to 100 K, and relaxed it. r²SCAN in VASP at 420 eV (PAW, Γ point, dipole correction) then relaxed it for up to 12 steps, towards 0.12 eV/Å. Atoms tagged 0 stayed where the potentials put them, and those tagged 2 moved as one body. A threshold shift is the vacuum step of a blank, which is the same stack with a layer of HfO₂, less this stack's. The learned potential is poor for open 4f shells, so it melted Lu in place of Yb, and only the DFT relaxation tells the two apart. There Yb is trivalent, with its 4f electrons held in the core, so their levels are left out of the gap. Our DFT code has no PAW file of Eu, Gd or Yb with 4f in the core, so VASP calculated these cells. The undoped ones are our DFT code's.", "check_against_measurements": "This method missed its check: for six elements, differences between mean shifts were 0.32 V off, where 0.25 was allowed and predicting no change gives 0.44. That supports a large change's direction, and not its size. The other quantities are unchecked. No measured shift was compared for Ba. No measured shift was compared for Yb.", "limits": "There is no silicon channel, gate metal or fixed charge, and the layer was put at the interface by hand. The potentials have no explicit long-range electrostatics. PET-MAD's energies favour large dipoles more than r²SCAN's do, so it probably exaggerates differences between layers. The slab's free faces can set its gap. The melt's height is fixed by an assumed volume for each oxide, which the added thickness mostly repeats.", "note": "This is one small glass. Its step scatters from glass to glass by 0.6 to 1.2 V, depending on the layer, so only the mean of many is a prediction. A state's shares are of its weight inside VASP's PAW spheres, and another division would give other shares.", "zero_of_the_shifts": "The blank only adds HfO₂ to HfO₂, which should shift nothing, yet its vacuum step lies 0.26 ± 0.05 V from that of the stack with no layer, for an unknown cause. So the zero of these shifts is unsure by about that much, and those from the blank were mostly more negative than the measured ones.", "threshold_shift_of_all_cells_V": {"mean": -1.179, "standard_error": 0.086, "cells": 127, "mean_from_the_stack_with_no_layer": -0.911}, "r2SCAN": {"vacuum_step_hafnia_less_silica_eV": -0.477, "slab_gap_eV": 4.545, "highest_filled_state_shares": {"O": 0.96, "Si": 0.0, "Hf": 0.0, "Yb": 0.0, "Ba": 0.03}, "lowest_empty_state_shares": {"O": 0.15, "Si": 0.0, "Hf": 0.85, "Yb": 0.0, "Ba": 0.0}, "threshold_shift_V": -0.941, "largest_force_left_eV_per_angstrom": 0.143, "dopants": {"Ba": {"effective_coordination_number": 5.95, "oxygen_bond_angstrom": 2.726, "share_of_its_oxygens_on_Si": 0.54, "share_of_its_oxygens_on_Hf": 0.69}, "Yb": {"effective_coordination_number": 5.5, "oxygen_bond_angstrom": 2.198, "share_of_its_oxygens_on_Si": 0.58, "share_of_its_oxygens_on_Hf": 0.58}}, "Si_O_Si_bridges": 40, "oxygens_on_one_Si": 16, "O_O_bonds": 0}, "structure_from_the_learned_potentials": {"cell_angstrom": [10.5, 10.5, 30.0], "elements": "O O O O O O Si O O O O O Si Si O O Si O O Si O O Si Si O O O Si O Si Si O O O O O Si O O O Si O O Si Si Si O Si Si Si Si Si O O Si Si O O O O O Si O O Si O O O O O O O Hf O Hf Hf O Hf Hf Hf O Hf O O O O O O O Hf Hf O Hf Hf O O O O Hf O O O Hf O O O O Hf O O O O O Hf O O O Hf Hf Hf O Hf O O O Hf Hf O O O O O O O O O O Hf Hf O O O Hf O O O Yb Ba Ba Yb O O Ba O Ba O O Ba Ba O O", "tags": "11011101000011110100001111110101011001101010001011111001111110011000000121112121222212212121211121221121211211122111211112222122112212222121112211111111111111111", "positions_angstrom": [[10.045, 1.291, 9.228], [5.325, 8.302, 15.569], [5.738, 10.232, 6.506], [8.157, 3.973, 14.182], [4.233, 2.374, 10.266], [2.712, 6.628, 12.727], [6.43, 6.566, 7.735], [5.889, 2.868, 14.647], [1.25, 0.537, 7.62], [0.655, 1.933, 5.499], [3.642, 8.702, 6.945], [6.142, 5.999, 9.256], [3.291, 0.082, 12.558], [5.055, 6.676, 10.244], [9.823, 10.095, 13.449], [0.389, 7.175, 15.492], [0.728, 7.141, 8.136], [3.794, 10.377, 11.016], [9.621, 7.134, 5.589], [8.644, 1.46, 8.474], [10.139, 5.967, 7.893], [3.02, 0.403, 5.826], [2.83, 2.611, 11.034], [4.426, 9.699, 15.266], [5.934, 7.75, 11.07], [6.113, 0.686, 10.363], [8.675, 7.16, 10.578], [7.235, 2.687, 13.829], [0.461, 9.756, 5.394], [3.264, 5.228, 12.281], [0.999, 1.764, 8.656], [1.81, 1.949, 9.998], [2.16, 6.698, 7.483], [0.785, 7.298, 9.749], [6.947, 2.69, 12.149], [4.944, 6.432, 7.02], [1.363, 0.512, 6.003], [7.787, 2.42, 9.523], [4.42, 10.342, 13.731], [7.773, 0.113, 8.248], [4.566, 0.784, 9.91], [8.379, 9.39, 6.077], [8.108, 1.367, 14.254], [7.14, 9.61, 7.134], [4.124, 10.233, 6.884], [3.674, 7.267, 7.655], [2.852, 1.764, 12.482], [10.28, 2.947, 6.484], [10.21, 7.749, 10.884], [7.446, 7.527, 11.664], [9.685, 0.908, 14.422], [7.272, 1.695, 10.902], [1.999, 9.766, 12.865], [0.056, 8.493, 7.54], [9.87, 8.713, 6.087], [1.241, 5.84, 15.835], [8.532, 0.867, 11.471], [10.062, 9.361, 10.904], [2.295, 4.1, 11.434], [0.087, 7.208, 12.343], [7.464, 6.36, 12.735], [9.252, 5.818, 6.537], [8.962, 2.128, 7.022], [4.484, 5.516, 11.224], [9.062, 9.964, 12.02], [9.746, 4.379, 5.893], [3.961, 7.389, 9.25], [6.796, 8.162, 7.798], [7.65, 5.815, 6.942], [4.055, 0.388, 8.377], [0.745, 3.134, 7.799], [0.158, 2.122, 13.888], [5.162, 6.667, 23.076], [1.64, 6.827, 20.939], [3.955, 7.419, 16.858], [8.64, 5.918, 19.104], [5.161, 2.783, 24.549], [6.974, 8.447, 20.495], [3.411, 4.079, 24.179], [1.972, 3.029, 14.154], [1.662, 2.784, 24.552], [6.913, 9.33, 24.177], [10.412, 0.3, 22.791], [6.911, 2.829, 22.595], [5.191, 5.839, 17.216], [5.164, 8.035, 24.547], [5.161, 10.475, 24.601], [4.884, 0.264, 16.392], [3.41, 2.828, 22.594], [1.397, 5.639, 19.26], [3.412, 9.33, 24.177], [7.206, 9.632, 18.708], [6.909, 4.079, 24.179], [0.1, 2.781, 20.427], [5.129, 9.343, 20.472], [8.632, 1.913, 20.884], [3.412, 0.301, 22.787], [3.812, 8.837, 18.3], [8.66, 6.665, 23.077], [10.415, 8.08, 22.591], [3.306, 6.467, 18.917], [9.999, 9.588, 18.666], [10.412, 9.327, 24.178], [10.421, 7.061, 18.931], [3.413, 5.552, 22.79], [3.59, 4.292, 13.571], [4.827, 3.81, 19.717], [1.661, 6.665, 23.075], [1.772, 9.295, 20.227], [1.95, 3.844, 19.961], [10.046, 4.572, 19.721], [8.662, 8.034, 24.548], [8.661, 10.476, 24.606], [6.71, 2.808, 20.418], [8.663, 7.057, 20.924], [6.899, 7.101, 18.979], [10.412, 2.827, 22.597], [8.66, 0.441, 19.276], [10.451, 8.471, 20.41], [3.39, 2.446, 20.399], [7.18, 4.618, 19.722], [5.163, 1.416, 23.076], [3.413, 8.078, 22.592], [1.661, 5.225, 24.602], [5.161, 5.225, 24.604], [5.39, 5.695, 19.241], [1.661, 1.415, 23.079], [8.663, 2.785, 24.552], [5.192, 1.588, 20.995], [2.946, 9.015, 15.568], [8.658, 5.225, 24.605], [6.91, 5.551, 22.789], [1.625, 1.548, 20.986], [6.915, 8.08, 22.592], [1.661, 8.034, 24.546], [6.914, 0.303, 22.789], [1.662, 10.475, 24.604], [3.406, 8.186, 20.333], [10.41, 4.079, 24.181], [5.128, 6.801, 20.918], [2.411, 2.293, 15.79], [8.549, 5.719, 17.186], [8.664, 1.417, 23.08], [10.409, 5.552, 22.791], [2.804, 6.284, 15.695], [0.89, 4.669, 14.723], [5.231, 0.006, 18.577], [1.616, 0.149, 17.513], [9.486, 3.44, 16.524], [1.549, 7.979, 13.777], [6.954, 1.724, 18.772], [8.682, 9.656, 20.854], [4.635, 2.91, 16.767], [1.095, 5.15, 17.295], [9.479, 4.816, 12.282], [3.586, 1.42, 18.752], [10.154, 1.832, 18.755], [5.935, 5.572, 14.498], [8.766, 8.361, 16.568], [9.932, 0.482, 15.936], [7.809, 8.983, 12.284]]}, "structure_after_r2SCAN": {"cell_angstrom": [10.5, 10.5, 30.0], "elements": "O O O O O O Si O O O O O Si Si O O Si O O Si O O Si Si O O O Si O Si Si O O O O O Si O O O Si O O Si Si Si O Si Si Si Si Si O O Si Si O O O O O Si O O Si O O O O O O O Hf O Hf Hf O Hf Hf Hf O Hf O O O O O O O Hf Hf O Hf Hf O O O O Hf O O O Hf O O O O Hf O O O O O Hf O O O Hf Hf Hf O Hf O O O Hf Hf O O O O O O O O O O Hf Hf O O O Hf O O O Yb Ba Ba Yb O O Ba O Ba O O Ba Ba O O", "tags": "11011101000011110100001111110101011001101010001011111001111110011000000121112121222212212121211121221121211211122111211112222122112212222121112211111111111111111", "positions_angstrom": [[10.045, 1.302, 9.229], [5.117, 8.452, 15.471], [5.738, 10.232, 6.506], [8.108, 4.049, 14.044], [4.232, 2.451, 10.194], [2.669, 6.785, 12.585], [6.43, 6.566, 7.735], [5.802, 3.04, 14.523], [1.25, 0.537, 7.62], [0.655, 1.933, 5.499], [3.642, 8.702, 6.945], [6.142, 5.999, 9.256], [3.187, 0.21, 12.486], [5.069, 6.709, 10.246], [9.754, 10.193, 13.38], [0.014, 7.33, 15.232], [0.728, 7.141, 8.136], [3.724, 10.477, 10.968], [9.621, 7.134, 5.589], [8.644, 1.46, 8.474], [10.139, 5.967, 7.893], [3.02, 0.403, 5.826], [2.845, 2.736, 10.975], [4.268, 9.865, 15.162], [5.932, 7.855, 10.977], [6.086, 0.731, 10.316], [8.645, 7.277, 10.459], [7.126, 2.808, 13.691], [0.461, 9.756, 5.394], [3.254, 5.36, 12.279], [0.999, 1.764, 8.656], [1.806, 2.039, 9.978], [2.16, 6.698, 7.483], [0.786, 7.335, 9.734], [6.859, 2.799, 12.022], [4.944, 6.432, 7.02], [1.363, 0.512, 6.003], [7.764, 2.462, 9.446], [4.329, 10.476, 13.63], [7.773, 0.113, 8.248], [4.543, 0.844, 9.882], [8.379, 9.39, 6.077], [7.962, 1.455, 14.082], [7.14, 9.61, 7.134], [4.124, 10.233, 6.884], [3.674, 7.267, 7.655], [2.803, 1.898, 12.422], [10.28, 2.947, 6.484], [10.179, 7.834, 10.815], [7.436, 7.62, 11.575], [9.557, 1.07, 14.246], [7.228, 1.767, 10.831], [1.885, 9.905, 12.776], [0.056, 8.493, 7.54], [9.87, 8.713, 6.087], [0.896, 6.02, 15.581], [8.494, 0.952, 11.397], [10.051, 9.45, 10.82], [2.337, 4.232, 11.356], [0.011, 7.297, 12.277], [7.454, 6.45, 12.64], [9.252, 5.818, 6.537], [8.962, 2.128, 7.022], [4.545, 5.587, 11.288], [9.04, 10.05, 11.93], [9.746, 4.379, 5.893], [3.961, 7.389, 9.25], [6.796, 8.162, 7.798], [7.65, 5.815, 6.942], [4.055, 0.388, 8.377], [0.745, 3.134, 7.799], [0.002, 2.262, 13.636], [4.771, 6.858, 22.761], [1.228, 7.007, 20.643], [3.628, 7.603, 16.667], [8.242, 6.107, 18.757], [4.77, 2.974, 24.234], [6.619, 8.627, 20.207], [3.021, 4.27, 23.864], [1.783, 3.187, 13.993], [1.271, 2.975, 24.236], [6.522, 9.521, 23.862], [10.021, 0.491, 22.476], [6.521, 3.02, 22.28], [4.786, 5.963, 16.995], [4.773, 8.226, 24.232], [4.771, 10.666, 24.286], [4.678, 0.458, 16.265], [3.019, 3.019, 22.279], [1.003, 5.839, 18.986], [3.021, 9.521, 23.862], [6.835, 9.824, 18.479], [6.519, 4.27, 23.864], [-0.283, 2.996, 20.148], [4.773, 9.497, 20.25], [8.249, 2.107, 20.604], [3.021, 0.492, 22.472], [3.492, 9.032, 18.087], [8.269, 6.856, 22.762], [10.024, 8.271, 22.276], [2.91, 6.67, 18.633], [9.612, 9.768, 18.407], [10.021, 9.518, 23.863], [10.016, 7.24, 18.611], [3.022, 5.743, 22.475], [3.433, 4.438, 13.605], [4.462, 4.004, 19.486], [1.27, 6.856, 22.76], [1.392, 9.451, 19.945], [1.548, 4.06, 19.703], [9.652, 4.743, 19.334], [8.271, 8.225, 24.233], [8.27, 10.667, 24.291], [6.33, 3.012, 20.14], [8.282, 7.228, 20.604], [6.507, 7.28, 18.697], [10.022, 3.018, 22.282], [8.286, 0.628, 19.03], [10.065, 8.641, 20.113], [2.998, 2.676, 20.122], [6.808, 4.809, 19.433], [4.772, 1.607, 22.761], [3.022, 8.27, 22.277], [1.271, 5.416, 24.287], [4.77, 5.416, 24.289], [5.023, 5.868, 18.993], [1.271, 1.606, 22.764], [8.272, 2.976, 24.237], [4.808, 1.766, 20.677], [2.758, 9.219, 15.415], [8.267, 5.416, 24.29], [6.52, 5.742, 22.474], [1.242, 1.759, 20.682], [6.524, 8.271, 22.276], [1.27, 8.225, 24.231], [6.523, 0.494, 22.474], [1.272, 10.666, 24.289], [3.04, 8.361, 20.057], [10.02, 4.27, 23.866], [4.709, 6.96, 20.635], [2.113, 2.467, 15.645], [8.08, 5.868, 16.839], [8.273, 1.608, 22.765], [10.019, 5.743, 22.476], [2.417, 6.597, 15.449], [0.658, 4.822, 14.473], [4.878, 0.245, 18.444], [1.326, 0.305, 17.365], [9.318, 3.55, 16.378], [1.473, 8.093, 13.682], [6.592, 1.92, 18.518], [8.316, 9.84, 20.594], [4.385, 3.103, 16.538], [0.761, 5.323, 17.031], [9.428, 4.88, 12.151], [3.223, 1.661, 18.49], [9.788, 1.997, 18.517], [6.167, 5.762, 14.657], [8.509, 8.637, 16.262], [9.775, 0.73, 15.787], [7.791, 9.069, 12.202]]}, "run_times": ["melt and quench of 2 cells with the learned potential PET-MAD, 64 runs (161 atoms): 2,278 to 5,481 s each on 4 vCPUs (AMD EPYC, Intel Xeon).", "r²SCAN relaxation in VASP, 127 runs (161 atoms): 1,347 to 9,140 s each on 16 vCPUs (AMD EPYC, Intel Xeon).", "HSE06 single point in VASP, 4 runs (161 atoms): 1,898 to 2,344 s each on 16 vCPUs (AMD EPYC)."]}